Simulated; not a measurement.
{"formula": "TiCoNiIr", "space_group": "Pmmm", "property": "relaxed structure and formation energy", "method": {"name": "r²SCAN", "program": "dft", "known_error": "On magnetic metals in our tests, it missed measured formation enthalpies by 0.08 eV per atom and volumes by 2% on average. Its competing phases and elements may have used any of our builds. Put on one zero, their energies agreed within 0.13 meV per atom in nine of ten, but about one magnetic run in fifty ended in another state."}, "notes": ["A learned potential took the relaxation's first steps, and DFT finished it. No distortion of lower symmetry was looked for, except any that an order of spins or orbitals brings, so the crystal may be unstable against one.", "The values with spin–orbit coupling rest on a further run, with no atom moved and the spins started along c. All the others leave it out.", "The hull is built from a list of measured and predicted phases of these elements, in the same method. Most of those were relaxed by a learned potential and then loosely by DFT, which in a few left the potential's cell as it was.", "In our tests the cohesive energies of 22 transition metals missed by 0.4 eV per atom on average, and a compound carries its elements' errors in proportion.", "The states at the Fermi level are averaged over about 0.1 eV.", "Our list of phases has no other structure of this formula, so none was compared.", "r²SCAN puts the magnetic metals Cr, Fe and Co too low in energy beside many of their compounds, so one that has been made can seem unstable, most of all where that element is among its competing phases. In our tests, the formation energies of CoSb, Co₂P, Zr₂Co, HfCo₂, FeGe, FeSi and Cr₃Si lay about 0.1 to 0.2 eV per atom above measured ones, but those of Pt's alloys with Cr or Fe (CrPt₃, FePt, FePt₃ and Fe₃Pt) lay about as far below.", "r²SCAN can give a metal moments that are too large, or that the real one lacks, and can choose the wrong order."], "structure": {"cell": {"a": 3.734, "b": 3.658, "c": 3.693}, "sites": [["Ti", "1a", 0, 0, 0], ["Co", "1d", 0.5, 0, 0.5], ["Ni", "1g", 0, 0.5, 0.5], ["Ir", "1f", 0.5, 0.5, 0]], "relaxed_in": "r²SCAN", "before_relaxation": {"source": "a calculated one from the Alexandria database", "space_group": "Pmmm", "cell": {"a": 3.689, "b": 3.711, "c": 3.728}, "sites": [["Ti", "1a", 0, 0, 0], ["Co", "1d", 0.5, 0, 0.5], ["Ni", "1g", 0, 0.5, 0.5], ["Ir", "1f", 0.5, 0.5, 0]]}}, "values": {"formation_energy_eV_per_atom": -0.512, "energy_above_hull_meV_per_atom": 27, "cohesive_energy_eV_per_atom": 5.81, "band_gap_eV": 0.0, "states_at_fermi_level_per_eV_per_atom": 0.48, "unenhanced_sommerfeld_coefficient_mJ_per_K2_per_mol_of_atoms": 1.14, "density_g_per_cm3": 11.78, "volume_Å3_per_atom": 12.61, "magnetic_order": "ferromagnetic", "kind_of_order_is_decided_in_this_method": true, "net_moment_μB_per_formula_unit": 1.52, "formation_energy_with_spin_orbit_eV_per_atom": -0.51, "band_gap_with_spin_orbit_eV": 0.0, "states_at_fermi_level_with_spin_orbit_per_eV_per_atom": 0.49, "dimensions_of_bonding": 3, "is_polar": false, "nearest_neighbours_Å": {"Co–Ir": 2.6, "Ti–Ni": 2.6}, "neighbours": {"Ti": "4 Ni at 2.60 Å, 4 Ir at 2.61 Å and 4 Co at 2.63 Å [cuboctahedron]", "Co": "4 Ir at 2.60 Å, 4 Ni at 2.61 Å and 4 Ti at 2.63 Å [cuboctahedron]", "Ni": "4 Ti at 2.60 Å, 4 Co at 2.61 Å and 4 Ir at 2.63 Å [cuboctahedron]", "Ir": "4 Co at 2.60 Å, 4 Ti at 2.61 Å and 4 Ni at 2.63 Å [cuboctahedron]"}, "shortest_distances_of_other_pairs_Å": {"Ti–Ti": 3.66, "Co–Co": 3.66, "Ni–Ni": 3.66, "Ir–Ir": 3.66}, "lowest_mixture_of_other_formulas": [{"formula": "TiNiIr", "space_group": "P6_3/mmc", "share_of_atoms": 0.75, "formation_energy_eV_per_atom": -0.718, "structure_is_by_analogy": true}, {"formula": "Co", "share_of_atoms": 0.25}], "energy_above_that_mixture_meV_per_atom": 27}, "notes_on_the_results": {"notes": ["The formation energy is relative to ω-Ti (lower in r²SCAN than its usual form), ferromagnetic fcc Co (lower in r²SCAN than its usual form), ferromagnetic fcc Ni and fcc Ir."]}, "run_times": {"relaxation_and_ground_state": ["The learned potential PET-OMat, first guess at the structure, which DFT may not use (4 atoms): 7 s on 4 vCPUs (Intel Xeon).", "r²SCAN single point (4 atoms, 200 k-points, spin-polarised): 18 s on 4 vCPUs (Intel Xeon).", "r²SCAN relaxation (4 atoms, 686 k-points, spin-polarised, 6 steps): 26 s on 4 vCPUs (Intel Xeon).", "r²SCAN relaxation, 4 runs (spin-polarised): from 6 s (8 atoms, 7×7×7 k-mesh, 5 steps) to 45 s (8 atoms, 900 k-points, 4 steps) on 16 vCPUs, summing to 81 s.", "r²SCAN single point, 13 runs (light settings): from 7 s (4 atoms, 588 k-points) to 33 s (8 atoms, 320 k-points, spin-polarised) on 4 vCPUs (Intel Xeon), summing to 4.5 min.", "r²SCAN single point, 2 runs (spin-polarised): 10 s (16 atoms, 160 k-points, light settings) and 14 s (8 atoms, 900 k-points) on 16 vCPUs (AMD EPYC).", "r²SCAN single point with band energies (4 atoms, 4,056 k-points, bands at 667 k-points, spin-polarised): 14 s on 16 vCPUs (AMD EPYC).", "r²SCAN single point with density of states (4 atoms, 2,662 k-points, spin-polarised): 16 s on 16 vCPUs (Intel Xeon).", "r²SCAN+SOC single point with density of states (4 atoms, 2,662 k-points): 33 s on 16 vCPUs (AMD EPYC).", "Together these used 66 vCPU-minutes."]}}